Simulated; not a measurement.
{"formula": "VWO4", "space_group": "Pna2_1", "property": "band gap", "method": {"name": "HSE06, without phonons or spin–orbit coupling", "program": "dft", "known_error": "In our tests on 44 magnetic insulators of 3d metals, HSE06 missed the measured gap, mostly an edge of absorption, by 0.7 eV on average, and was usually too wide."}, "notes": ["The least direct gap is taken within one spin.", "HSE06's band edges were sought on its k-mesh, at points where the ground state's bands lie at or near their edges, and where its own levels pointed to a narrower gap. So a place that symmetry doesn't fix is usually taken from those bands, and is only rough.", "HSE06 with spin–orbit coupling isn't set up here for magnets.", "Spin–orbit coupling, which is left out, may change this gap.", "An atomic sphere holds only a third to three quarters of a 4d or 5d ion's spin.", "Coordinates of k are in the reciprocal axes of the conventional cell.", "The remaining notes are on the crystal's structure and ground state.", "The gap in r²SCAN+U may be too narrow, but a U on Mo or W can also open a gap in a crystal that is really a metal.", "The magnetic orders were compared without spin–orbit coupling, which is strong on W, and can change which is lowest.", "r²SCAN+U can choose the wrong magnetic order, or give one to a crystal that really has none."], "caution": "Some of these results are doubtful; see the notes after them.", "structure": {"cell": {"a": 4.9, "b": 11.558, "c": 4.509}, "sites": [["V", "4a", 0.2492, 0.1865, 0], ["W", "4a", 0.2469, 0.9278, 0.0039], ["O", "4a", 0.072, 0.0585, 0.7689], ["O", "4a", 0.077, 0.3131, 0.759], ["O", "4a", 0.0796, 0.5571, 0.7312], ["O", "4a", 0.0883, 0.8173, 0.7508]], "relaxed_in": "r²SCAN+U (U = 1 eV on V and 3 eV on W)", "starting_structure": "a calculated one from the Materials Project"}, "values": {"band_gap_eV": 0.39, "gap_type": "indirect, but nearly direct", "valence_top_at": "Γ", "conduction_bottom_at": "near k = (0.21, 0, 0)", "least_direct_gap_eV": 0.41, "least_direct_gap_at": "near k = (0.18, 0, 0)", "band_gap_with_spin_orbit_eV": null, "sizes_of_the_largest_moments_within_atomic_spheres_μB": {"V": 1.53, "W": 0.44}}, "ground_state": {"method": "r²SCAN+U", "program": "dft", "energy_above_hull_meV_per_atom": 48, "band_gap_eV": 0.29, "band_gap_with_spin_orbit_eV": 0.35, "magnetic_order": "ferromagnetic"}, "notes_on_the_results": {"notes": ["At their nearest, the two edges' k-points lie 0.27 Å⁻¹ apart.", "Both edges belong to the majority spin.", "HSE06 can hold up moments and open a false gap in a compound of a 4d or 5d metal that is really a metal, as many ruthenates and molybdates are.", "The remaining notes are on the crystal's structure and ground state.", "The crystal's structure is within 0.1 Å of space group Pbcn.", "The crystal's relaxation began in space group P1 with 24 atoms in the primitive cell, and ended within 0.03 Å of the higher symmetry of space group Pna2_1.", "The crystal lies 48 meV per atom above another structure of this formula, one built by analogy with a form of CrWO₄, in space group Cmmm."]}, "run_times": {"this_property": ["HSE06 single point with band energies, 4 runs (24 atoms, 36 k-points, spin-polarised): from 2.0 min (bands at 8 k-points) to 3.1 min (bands at 12 k-points) on 16 vCPUs (AMD EPYC), summing to 9.8 min.", "PBEsol+U single point, 2 runs (24 atoms, 12 k-points, spin-polarised): 13 to 14 s each on 4 vCPUs (AMD EPYC).", "PBEsol+U search for the lowest filling of the orbitals (24 atoms, 12 k-points, spin-polarised, light settings): 4.2 min on 4 vCPUs (AMD EPYC).", "Together these used 2.9 vCPU-hours."]}}